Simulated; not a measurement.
{"material": "amorphous Si₆₇Ca₃₃ oxynitride with 18% N", "nominal_atomic_percent": {"Ca": 13.03, "N": 10.89, "O": 49.62, "Si": 26.46}, "how_its_cells_were_made": "The learned potential PET-MAD-S 1.6 cooled 6 melts of about 101 atoms (starting temperature 3700 to 4100 K) at 82 to 91 K/ps, with its pressure corrected to DFT's, to 45% of their starting temperature, and then to 300 K in a few ps. VASP, in r²SCAN+rVV10 without spin, then relaxed each glass's atoms and volume at 0 K. Springs kept the hot anions from pairing. So fast a quench leaves more disorder than a real glass has, and the composition may really crystallise or unmix.", "cell": "Number 3 of 6. One cell's values scatter about the glass's.", "atoms_in_the_cell": {"Ca": 13, "N": 10, "O": 48, "Si": 25}, "structure": {"method": "A learned potential's quench, last relaxed in r²SCAN+rVV10 by our DFT code.", "cubic_cell_side_angstrom": 10.869, "positions_angstrom": {"Ca": [[5.21, 5.27, 8.22], [0.72, 0.65, 9.7], [5.4, 7.1, 2.52], [8.59, 5.01, 10.13], [1.0, 0.99, 5.41], [0.53, 7.52, 10.84], [1.4, 7.88, 3.68], [6.31, 0.65, 8.13], [1.45, 4.15, 8.91], [8.74, 5.36, 3.36], [5.13, 8.58, 6.88], [7.91, 2.13, 2.62], [9.06, 8.54, 8.36]], "N": [[8.97, 2.72, 0.2], [0.74, 2.08, 0.77], [3.45, 2.8, 0.82], [9.5, 0.6, 5.8], [4.49, 0.32, 3.87], [2.04, 6.55, 8.78], [4.82, 7.47, 9.1], [10.32, 2.98, 7.2], [2.41, 1.33, 2.99], [5.91, 8.88, 4.58]], "O": [[0.43, 8.08, 7.09], [0.34, 3.75, 4.77], [6.59, 3.9, 9.59], [0.42, 9.28, 9.31], [7.19, 0.43, 4.24], [2.96, 0.25, 10.71], [2.3, 2.14, 9.19], [7.67, 7.44, 6.29], [7.65, 2.24, 6.93], [9.21, 0.98, 8.69], [4.78, 6.5, 6.24], [0.65, 5.28, 7.02], [4.66, 3.02, 3.25], [5.39, 3.1, 6.03], [4.92, 1.88, 9.68], [4.93, 5.14, 1.59], [7.28, 6.82, 3.77], [0.23, 5.98, 3.3], [8.68, 9.08, 4.64], [3.27, 9.57, 2.0], [3.54, 7.0, 3.74], [7.63, 3.44, 4.44], [6.1, 2.77, 1.15], [1.87, 3.88, 2.59], [8.36, 6.1, 1.31], [7.14, 1.18, 10.22], [5.07, 9.63, 10.83], [5.53, 10.78, 6.34], [1.09, 10.83, 7.35], [6.81, 9.28, 8.81], [6.67, 7.68, 0.21], [9.24, 7.71, 10.39], [10.14, 3.72, 2.38], [9.4, 0.13, 2.99], [2.76, 8.4, 10.65], [9.41, 10.86, 0.28], [2.23, 6.93, 5.85], [8.76, 6.21, 8.22], [7.07, 4.83, 6.71], [3.14, 2.22, 5.41], [2.83, 8.97, 8.04], [9.36, 5.34, 5.72], [3.38, 4.68, 5.02], [1.98, 9.93, 4.33], [10.84, 4.65, 10.74], [0.16, 9.12, 1.7], [8.39, 8.89, 1.73], [3.46, 4.01, 7.58]], "Si": [[1.2, 9.36, 7.89], [3.17, 7.74, 9.14], [9.25, 1.7, 7.07], [5.78, 10.53, 4.76], [2.02, 2.45, 1.75], [1.38, 6.71, 7.22], [10.48, 3.3, 0.74], [7.35, 8.08, 4.74], [5.88, 8.51, 9.91], [8.22, 7.59, 0.75], [3.6, 6.29, 5.17], [9.66, 9.95, 1.68], [8.23, 5.97, 6.75], [4.72, 3.6, 1.71], [3.81, 3.56, 6.11], [6.98, 3.38, 5.9], [3.78, 1.86, 3.92], [8.73, 10.71, 4.54], [3.4, 1.83, 10.28], [0.53, 4.42, 3.27], [2.98, 10.57, 3.28], [3.52, 9.72, 0.41], [10.55, 4.26, 6.19], [6.26, 2.58, 10.4], [8.77, 1.26, 10.31]]}}, "density": {"method": "The volume that VASP's r²SCAN+rVV10 gave after the learned potential's quench.", "known_error": "It was 4% from the measured density (root mean square) in 45 oxide glasses and dense films.", "g_per_cm3": 2.76}, "thermal_conductivity": {"method": "Calculated by the harmonic theory of Allen and Feldman, in r²SCAN+rVV10 without spin, by our plane-wave PAW DFT code. That relaxed the cell's atoms again at its volume, to 0.003 eV/Å, and found its force constants by perturbation theory, at 500 eV and Γ. They were interpolated to 4×4×4 wavevectors, with the long-ranged forces of the Born charges. A mode's diffusivity sums its couplings to the others by the heat flux, and we gave that sum's delta function a Gaussian's standard deviation of 1.4 meV, which is four spacings of the lower half of the modes. The modes have Bose–Einstein statistics, and the structure is frozen at every temperature. Anharmonicity, the long free paths of sound waves, any electrons' heat and a film's interfaces are left out.", "known_error": "It usually reads low, and it failed its check on films. For about 55 bulk oxide glasses at room temperature, it gave a median 0.8 of the measured value, and 0.65 to 1.1 for eight in ten. About a quarter of those were measured as diffusivities, which we multiplied by our own heat capacities. For 19 oxide and nitride films the median was 0.8 too, but that range was 0.5 to 1.6, and it predicted the changes between one laboratory's films no better than assuming none. In–Zn and In–Ga–Zn oxides read 0.45 to 0.75, and no oxide of Hf or Zr could be checked. Other temperatures are nearly unchecked, and the cold values can be much lower still, as Si₃N₄'s was at 100 K.", "at_300_k_w_per_m_k": 0.855, "along_x_y_and_z_at_300_k_w_per_m_k": [0.809, 0.887, 0.869], "by_temperature_w_per_m_k": {"100 K": 0.437, "150 K": 0.606, "200 K": 0.719, "250 K": 0.798, "300 K": 0.855, "400 K": 0.932, "500 K": 0.979, "600 K": 1.01}}, "dielectric_response": {"method": "Perturbation theory in r²SCAN+rVV10 by our DFT code, on a shifted 2×2×2 mesh, with the ions' part from the harmonic modes at Γ. One soft mode can dominate that part in a cell.", "known_error": "These weren't themselves checked against measurements. In 356 oxide cells both constants were a median 2% above those of a method in VASP, whose static constant erred by about 25% against measured oxides. That one was 1.6 to 1.8 times too high for five of nine films with much La or Zr, and only 0.4 to 0.6 of the four highest measured constants, those of Nb₂O₅, SrTa₂O₆, LaLuO₃ and a bismuth borate.", "electronic_dielectric_constant": 2.79, "static_dielectric_constant": 8.03, "mean_born_charges_e": {"Ca": 2.39, "N": -2.12, "O": -1.82, "Si": 3.1}}, "run_times": ["r²SCAN+rVV10 relaxation, perturbation theory with a field and Allen–Feldman sums in our DFT code (96 atoms): 402 s on 16 vCPUs (AMD EPYC)."]}